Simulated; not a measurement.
{"series": "Ions by the loss of MeCp from M(MeCp)(C4H6), in the gas", "what_changes": "the central atom, M", "about": "These values are gathered from the members' own records, and the series may have further members that aren't given here. A pair of members is compared in the methods that have both. The methods disagree on it if two put it in opposite orders, each by more than any stated margin, and it's otherwise too close to tell if one is within that margin. Signs are counted likewise. A percentage is null where the mean size is within the margin. Agreement between methods doesn't show that they're right.", "quantities": [{"quantity": "the threshold at 0 K of dissociative attachment, with the electron on what is lost, in eV", "methods_and_checks": ["A threshold is the least energy that an electron has to bring for the parts at rest, with no barrier or resonance calculated, and a negative one means that the step gives out energy. Single points in PySCF, in a triple-zeta basis with diffuse functions (quadruple zeta for CCSD(T)), on ωB97X-D3(BJ) structures, with a shared spin–orbit shift and, unless the value is vertical, zero-point energy. A member may never have been made. Each ion has the lowest form that any start reached. Other isomers weren't searched for, and may lie lower. Thresholds of attachment aren't checked against measurements."], "members": [{"member": "e⁻ + Co(MeCp)(C4H6) → Co(C4H6) + MeCp⁻", "note": "The methods disagree on the spin of Co(C4H6): the doublet is lower in B2GP-PLYP-D3(BJ), by up to 0.02 eV. The relaxed Co(C4H6) is taken as the quartet in every method. The double hybrid lies 1.13 eV outside the other functionals' range for this value. Either side may be wrong, as where one determinant describes a species badly.", "ωB97M-V": 2.24, "PBE0-D3(BJ)": 2.09, "r²SCAN-D4": 2.68, "B2GP-PLYP-D3(BJ)": 3.81}, {"member": "e⁻ + Rh(MeCp)(C4H6) → Rh(C4H6) + MeCp⁻", "ωB97M-V": 2.63, "PBE0-D3(BJ)": 2.74, "r²SCAN-D4": 2.85, "B2GP-PLYP-D3(BJ)": 3.16}, {"member": "e⁻ + Ir(MeCp)(C4H6) → Ir(C4H6) + MeCp⁻", "ωB97M-V": 3.94, "PBE0-D3(BJ)": 3.88, "r²SCAN-D4": 3.69, "B2GP-PLYP-D3(BJ)": 4.09}], "agreement": {"margin": 0.05, "all methods": {"on_each_member's_sign": {"agree": 3, "disagree": 0}, "on_each_pair's_order": {"agree": 2, "disagree": 1}}, "PBE0-D3(BJ) against ωB97M-V": {"on_each_member's_sign": {"agree": 3, "disagree": 0}, "on_each_pair's_order": {"agree": 3, "disagree": 0}, "mean_difference": -0.0333, "mean_absolute_difference_as_percent_of_the_mean_size": 3.6, "mean_absolute_difference_in_changes_between_members_as_percent_of_their_mean_size": 15.3}, "r²SCAN-D4 against ωB97M-V": {"on_each_member's_sign": {"agree": 3, "disagree": 0}, "on_each_pair's_order": {"agree": 3, "disagree": 0}, "mean_difference": 0.137, "mean_absolute_difference_as_percent_of_the_mean_size": 10.3, "mean_absolute_difference_in_changes_between_members_as_percent_of_their_mean_size": 40.6}, "B2GP-PLYP-D3(BJ) against ωB97M-V": {"on_each_member's_sign": {"agree": 3, "disagree": 0}, "on_each_pair's_order": {"agree": 2, "disagree": 1}, "mean_difference": 0.75, "mean_absolute_difference_as_percent_of_the_mean_size": 25.5, "mean_absolute_difference_in_changes_between_members_as_percent_of_their_mean_size": 83.5}}}, {"quantity": "the threshold at 0 K of dissociative ionisation, in eV", "methods_and_checks": ["A threshold is the least energy that an electron has to bring for the parts at rest, with no barrier or resonance calculated, and a negative one means that the step gives out energy. Single points in PySCF, in a triple-zeta basis with diffuse functions (quadruple zeta for CCSD(T)), on ωB97X-D3(BJ) structures, with a shared spin–orbit shift and, unless the value is vertical, zero-point energy. A member may never have been made. Each ion has the lowest form that any start reached. Other isomers weren't searched for, and may lie lower. The check that follows covers only the members that are marked as within it. On 16 measured thresholds of dissociative ionisation (of halomethanes, three hydrides and three carbonyls), ωB97M-V is off by a mean of 0.25 eV (2.1%), which passes the limit of 3% that was set beforehand, as do its trends."], "members": [{"member": "e⁻ + Co(MeCp)(C4H6) → Co(C4H6)⁺ + MeCp + 2 e⁻", "ωB97M-V": 9.96, "PBE0-D3(BJ)": 10.02, "r²SCAN-D4": 10.76, "B2GP-PLYP-D3(BJ)": 11.23}, {"member": "e⁻ + Rh(MeCp)(C4H6) → Rh(C4H6)⁺ + MeCp + 2 e⁻", "ωB97M-V": 10.45, "PBE0-D3(BJ)": 10.48, "r²SCAN-D4": 10.52, "B2GP-PLYP-D3(BJ)": 10.83}, {"member": "e⁻ + Ir(MeCp)(C4H6) → Ir(C4H6)⁺ + MeCp + 2 e⁻", "ωB97M-V": 11.74, "PBE0-D3(BJ)": 11.69, "r²SCAN-D4": 11.61, "B2GP-PLYP-D3(BJ)": 11.92}], "agreement": {"margin": 0.05, "all methods": {"on_each_member's_sign": {"agree": 3, "disagree": 0}, "on_each_pair's_order": {"agree": 2, "disagree": 1}}, "PBE0-D3(BJ) against ωB97M-V": {"on_each_member's_sign": {"agree": 3, "disagree": 0}, "on_each_pair's_order": {"agree": 3, "disagree": 0}, "mean_difference": 0.0133, "mean_absolute_difference_as_percent_of_the_mean_size": 0.4, "mean_absolute_difference_in_changes_between_members_as_percent_of_their_mean_size": 6.2}, "r²SCAN-D4 against ωB97M-V": {"on_each_member's_sign": {"agree": 3, "disagree": 0}, "on_each_pair's_order": {"agree": 2, "disagree": 1}, "mean_difference": 0.247, "mean_absolute_difference_as_percent_of_the_mean_size": 3.1, "mean_absolute_difference_in_changes_between_members_as_percent_of_their_mean_size": 52.2}, "B2GP-PLYP-D3(BJ) against ωB97M-V": {"on_each_member's_sign": {"agree": 3, "disagree": 0}, "on_each_pair's_order": {"agree": 2, "disagree": 1}, "mean_difference": 0.61, "mean_absolute_difference_as_percent_of_the_mean_size": 5.7, "mean_absolute_difference_in_changes_between_members_as_percent_of_their_mean_size": 61.2}}}, {"quantity": "the threshold at 0 K of dissociative attachment, with the electron on what remains, in eV", "methods_and_checks": ["A threshold is the least energy that an electron has to bring for the parts at rest, with no barrier or resonance calculated, and a negative one means that the step gives out energy. Single points in PySCF, in a triple-zeta basis with diffuse functions (quadruple zeta for CCSD(T)), on ωB97X-D3(BJ) structures, with a shared spin–orbit shift and, unless the value is vertical, zero-point energy. A member may never have been made. Each ion has the lowest form that any start reached. Other isomers weren't searched for, and may lie lower. Thresholds of attachment aren't checked against measurements."], "members": [{"member": "e⁻ + Co(MeCp)(C4H6) → Co(C4H6)⁻ + MeCp", "note": "The methods disagree on the spin of Co(C4H6)⁻: the quintet is lower in B2GP-PLYP-D3(BJ), by up to 0.07 eV. The relaxed Co(C4H6)⁻ is taken as the triplet in every method. The double hybrid lies 1.30 eV outside the other functionals' range for this value. Either side may be wrong, as where one determinant describes a species badly. Its own record has more doubts.", "ωB97M-V": 3.27, "PBE0-D3(BJ)": 3.17, "r²SCAN-D4": 3.72, "B2GP-PLYP-D3(BJ)": 5.02}, {"member": "e⁻ + Rh(MeCp)(C4H6) → Rh(C4H6)⁻ + MeCp", "note": "The methods disagree on the spin of Rh(C4H6)⁻: the triplet is lower in PBE0-D3(BJ) and r²SCAN-D4, by up to 0.14 eV. The relaxed Rh(C4H6)⁻ is taken as the singlet in every method.", "ωB97M-V": 3.84, "PBE0-D3(BJ)": 3.88, "r²SCAN-D4": 3.83, "B2GP-PLYP-D3(BJ)": 4.0}, {"member": "e⁻ + Ir(MeCp)(C4H6) → Ir(C4H6)⁻ + MeCp", "ωB97M-V": 4.48, "PBE0-D3(BJ)": 4.36, "r²SCAN-D4": 4.12, "B2GP-PLYP-D3(BJ)": 4.56}], "agreement": {"margin": 0.05, "all methods": {"on_each_member's_sign": {"agree": 3, "disagree": 0}, "on_each_pair's_order": {"agree": 1, "disagree": 2}}, "PBE0-D3(BJ) against ωB97M-V": {"on_each_member's_sign": {"agree": 3, "disagree": 0}, "on_each_pair's_order": {"agree": 3, "disagree": 0}, "mean_difference": -0.06, "mean_absolute_difference_as_percent_of_the_mean_size": 2.2, "mean_absolute_difference_in_changes_between_members_as_percent_of_their_mean_size": 13.2}, "r²SCAN-D4 against ωB97M-V": {"on_each_member's_sign": {"agree": 3, "disagree": 0}, "on_each_pair's_order": {"agree": 3, "disagree": 0}, "mean_difference": 0.0267, "mean_absolute_difference_as_percent_of_the_mean_size": 7.1, "mean_absolute_difference_in_changes_between_members_as_percent_of_their_mean_size": 66.9}, "B2GP-PLYP-D3(BJ) against ωB97M-V": {"on_each_member's_sign": {"agree": 3, "disagree": 0}, "on_each_pair's_order": {"agree": 1, "disagree": 2}, "mean_difference": 0.663, "mean_absolute_difference_as_percent_of_the_mean_size": 17.2, "mean_absolute_difference_in_changes_between_members_as_percent_of_their_mean_size": 138.0}}}]}